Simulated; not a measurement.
{"formula": "Na2BeSiO4", "space_group": "P2_1/c", "property": "point defect", "of": {"defect": "Al on Be's site"}, "method": {"name": "DD-RSH-CAM supercell at one k-point, with the atoms held where r²SCAN left them after a search in PBEsol, and corrected for its size", "program": "VASP 6.6.1, with our DFT code for the band gap and the permittivities, and pydefect 0.10.1 for the correction", "known_error": "Seventeen donors' levels were 0.19 eV from measured ones on average, but the six deeper than 0.1 eV were 0.4 off and the worst 1.7."}, "notes": ["Charges from +1 to −1 were calculated, in a supercell of 128 atoms whose images lie 12.1 Å apart. There, at one mean-value k-point, away from Γ, VASP relaxed eleven defect structures with PBEsol, and then, with r²SCAN, the best at each charge that the defect held. A relaxation stops, often at its first step in the second functional, once it is predicted to gain under 4 meV more in the first or 8 meV in the second, and that gain is counted. One that runs out of steps may have up to 50 meV left. The size correction (after Kumagai and Oba) uses a static permittivity of 4.8 to 7.7 by axis.", "VASP then ran DD-RSH-CAM on four of the defect's structures and on the perfect cell, with the atoms held. Those are the states that were stable in r²SCAN or might become so, and the hybrid hasn't tested any other charge. The valence-band top is the perfect cell's highest level, moved by r²SCAN's step from its k-point to the true top, and the gap of 9.3 eV is DD-RSH-CAM's by our DFT code. DD-RSH-CAM's share of exact exchange falls from 100% at short range to 40% at long range, which is the inverse of the crystal's electronic permittivity, and is half way between at 0.3 Å.", "Only the nearest neighbours are listed, so longer bonds may be left out.", "In our tests on nine oxides of Zn, Cd or main-group metals, DD-RSH-CAM's gap was always wider than the measured one, by 0.7 eV on average. So this gap may be too wide, and levels may lie nearer one edge or both than is given.", "The remaining notes are on the crystal's structure and ground state.", "The gap in r²SCAN is typically 20 to 30% too narrow, by our tests."], "caution": "Some of these results are doubtful; see the notes after them.", "structure": {"cell": {"a": 7.023, "b": 4.938, "c": 9.896, "beta": 90.03}, "sites": [["Na", "4e", 0.0015, 0.2097, 0.1102], ["Na", "4e", 0.2642, 0.6837, 0.1397], ["Be", "4e", 0.499, 0.6582, 0.412], ["Si", "4e", 0.278, 0.156, 0.3419], ["O", "4e", 0.0605, 0.2354, 0.3756], ["O", "4e", 0.3143, 0.6635, 0.8787], ["O", "4e", 0.3174, 0.207, 0.1807], ["O", "4e", 0.4385, 0.168, 0.9254]], "relaxed_in": "r²SCAN", "starting_structure": "a calculated one from the Materials Project"}, "values": {"host_band_gap_eV": 9.28, "stable_charges": [1, 0, -1], "further_charges_may_be_stable": true, "transition_levels": [{"charges": "+1/0", "above_valence_band_eV": 8.09, "below_conduction_band_eV": 1.18}, {"charges": "0/-1", "above_valence_band_eV": 8.57, "below_conduction_band_eV": 0.71}]}, "ground_state": {"method": "r²SCAN", "program": "our DFT code", "energy_above_hull_meV_per_atom": 0, "magnetic_order": "none"}, "notes_on_the_results": {"notes": ["As the Fermi level rises through the gap, the defect's charge goes from +1 to 0, then −1. (+1/0) lies 8.09 eV above the valence-band top and 1.18 eV below the conduction-band bottom. (0/−1) lies 8.57 eV above the valence-band top and 0.71 eV below the conduction-band bottom.", "Counting from the valence-band top, the study from r²SCAN's energies, in HSE06's gap of 6.5 eV, has (+1/0) at 5.34 eV. That puts (+1/0) 1.19 eV below HSE06's conduction-band bottom. That study's energy at a charge of 0 isn't plain r²SCAN's, whose self-interaction tends to spread a carrier. The trapped electron's energy is taken from its orbital, as calculated in the same structure without that carrier. Not all of that study's levels are settled.", "At a charge of +1, it has 4 O at 1.71 to 1.76 Å, where Be had 4 O at 1.60 to 1.67 Å. At a charge of 0, with one unpaired electron and 45% of the atoms' spin on one Al and one O, it has 4 O at 1.78 to 1.90 Å, where Be had 4 O at 1.60 to 1.67 Å, and lies 0.3 Å off the site. At a charge of −1, it has 4 O at 1.80 to 1.97 Å, where Be had 4 O at 1.60 to 1.67 Å, and lies 0.4 Å off the site.", "With self-interaction taken out, the study in r²SCAN traps an electron 1.19 eV from the conduction-band bottom, at a charge of 0. Methods can differ by half an eV or more on such a carrier, even on one structure.", "No starting structure put a second electron into the first one's distortion, so a state with two may lie lower than any here, which would deepen its level or add one."]}, "run_times": {"this_property": ["Our DFT code, r²SCAN DFPT permittivity and Born charges with their ground state (32 atoms, 32 k-points, further k-points of its own for the field's response): 25 s on 4 vCPUs (AMD EPYC 9R45).", "Our DFT code, RPA@r²SCAN dielectric matrix at one q-point with its ground state (32 atoms, 2 k-points, 1,432 empty bands, 150 eV screening cutoff): 49 s on 16 vCPUs (AMD EPYC).", "Our DFT code, DD-RSH-CAM single point (32 atoms, 18 k-points): 34 s on 16 vCPUs (AMD EPYC 9R45).", "Our DFT code, DD-RSH-CAM's screened stand-in single point with band energies (32 atoms, 18 k-points, bands at 1 k-point): 1.7 min on 16 vCPUs (Intel Xeon).", "Our DFT code, r²SCAN single point (32 atoms, 32 k-points): 15 s on 4 vCPUs (Intel Xeon 6975P-C).", "Our DFT code, HSE06 single point with band energies (32 atoms, 18 k-points, bands at 1 k-point): 2.2 min on 16 vCPUs (Intel Xeon).", "Our DFT code, r²SCAN single point with band energies (32 atoms, 72 k-points, bands at 4 k-points): 41 s on 4 vCPUs (Intel Xeon Platinum 8488C).", "Our DFT code, r²SCAN DFPT Γ-point phonons, permittivity and Born charges with their ground state (32 atoms, 32 k-points, further k-points of its own for the field's response): 40 s on 16 vCPUs (AMD EPYC).", "pydefect, finite-size charge corrections, 20 runs: 2 to 3 s each on 4 vCPUs, summing to 41 s.", "Its runs, timed or not, include those on the perfect crystal, and the semilocal search for the defect's structures."]}}